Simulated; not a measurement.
{"formula": "AlVO4", "space_group": "I-4", "property": "piezoelectric response", "method": {"name": "r²SCAN, from the Berry phases and stresses of strained cells, the Born charges and the vibrations at Γ, at 0 K", "program": "dft", "known_error": "In our tests of r²SCAN on three crystals like wurtzite, d₃₃ was 2 to 20% from the measured one, and a soft crystal's coefficients, or those whose electrons' and atoms' parts largely cancel, can be much further off."}, "notes": ["The coefficients are the independent ones of one domain, in Voigt's notation, with x along a and y in the plane of a and b. e is for a held strain, and d for a free crystal. Both change sign in the inverted crystal.", "The remaining notes are on the crystal's structure and ground state.", "In our tests on thirteen oxides of pentavalent V, the gap in r²SCAN was from 13% narrower than the measured one to 30% wider, and more often wider."], "caution": "Some of these results are doubtful; see the notes after them.", "values": {"largest_longitudinal_e_C_per_m2": null, "largest_longitudinal_d_pC_per_N": null, "largest_shear_d_pC_per_N": null, "size_of_hydrostatic_d_pC_per_N": null, "largest_longitudinal_g_mV_m_per_N": null, "largest_thickness_coupling_k2_percent": null, "largest_shear_thickness_coupling_k2_percent": null, "largest_clamped_film_e31f_C_per_m2": null, "largest_harvesting_figure_GPa": null, "e_C_per_m2": null, "d_pC_per_N": null}, "structure": {"cell": {"a": 5.547, "c": 7.937}, "sites": [["Al", "2a", 0, 0, 0], ["V", "2c", 0, 0.5, 0.25], ["O", "8g", 0.0438, 0.2536, 0.1267]], "relaxed_in": "r²SCAN", "starting_structure": "a calculated one from the Open Quantum Materials Database"}, "ground_state": {"method": "r²SCAN", "program": "dft", "energy_above_hull_meV_per_atom": 40, "magnetic_order": "none"}, "notes_on_the_results": {"notes": ["The numbers that follow are only as calculated, and are too unsure to count as results. A small error in the forces would change the coefficients e by more than a quarter, mostly through the vibration at 44 cm⁻¹. That vibration's kinetic energy is 99% O.", "Piezoelectric stress coefficients, with x along a and y in the plane of a and b: e₁₄ = −0.01, e₁₅ = −0.13, e₃₁ = −0.36 and e₃₆ = 0.06 C/m². Strain coefficients, for a free crystal, as calculated but too unsure to count: d₁₄ = −4.4, d₁₅ = −44.0, d₃₁ = −5.4 and d₃₆ = 2.5 pC/N.", "Elastic constants, with the atoms free and no field: C₁₁ = 38.5, C₁₂ = −26.9, C₁₃ = 2.9, C₃₃ = 44.7, C₄₄ = 2.9, C₆₆ = 15.7 and C₁₆ = −1.7 GPa.", "The longitudinal e is largest in size along (x, y, z) = (0.82, 0.00, 0.58), at −0.24 C/m². Of that, −0.19 comes from the electrons with the atoms held, and −0.05 from the atoms' shifts.", "A plate's most nearly longitudinal thickness vibration has a coupling k² of up to 5.8%, with the plate's normal along (x, y, z) = (0.77, 0.00, 0.64). Along it, the static permittivity with the cell held is 4.4, and the stiffness against stretching is 25 GPa. A shear thickness vibration's k² is too unsure to count as a result, since a small error in the forces would change it by more than a quarter.", "In a film that its substrate holds in the plane, the transverse coefficient e₃₁,f, which is the charge on its faces for a stretch in the plane, is up to 0.36 C/m² in size, with the film's normal along c. With that normal, e₃₁,f is −0.36 C/m² for a stretch along (x, y, z) = (1.00, −0.08, 0.00), against +0.36 for one across that. Of the −0.36, −0.13 comes from the electrons with the atoms held, and −0.23 from the atoms' shifts, to which the vibration at 569 cm⁻¹ (61% Al and 30% V, by kinetic energy) gives −0.31. The harvesting figure e₃₁,f²/ε is up to 3.4 GPa, with the normal along c, where the film's relative permittivity is 4.4.", "The strain coefficients d are too unsure to count one by one, since together they would change by more than a quarter with C₁₁, C₂₂, … C₆₆ each 1 GPa stiffer and the vibrations stiffer by their likely error. Most of that change comes from the vibrations, the lowest of which is at 44 cm⁻¹. So stiffened, the largest longitudinal d would be 7.5 pC/N, a plate's largest voltage coefficient g would be 178 mV m/N and the largest shear coefficient would be 14.2 pC/N. The crystal isn't polar, so an equal pressure on all sides gives no polarisation.", "Those oversensitive figures came out as follows: the shear k² 12.4%, the largest longitudinal d 19.0 pC/N, a plate's largest g 427.9 mV m/N and the largest shear coefficient 44.2 pC/N.", "The remaining notes are on the crystal's structure and ground state.", "The crystal's relaxation moved far from the starting structure.", "The crystal lies 40 meV per atom above another structure of this formula, one from the Materials Project in space group P-1."]}, "run_times": {"this_property": ["r²SCAN DFPT Γ-point phonons, permittivity and Born charges with their ground state (6 atoms, 4×4×4 k-mesh, further k-points of its own for the field's response): 20 s on 4 vCPUs (AMD EPYC).", "r²SCAN single point with Berry-phase polarisation, 5 runs (6 atoms, 5×5×5 k-mesh): 11 to 29 s each on 4 vCPUs (Intel Xeon), summing to 95 s.", "Together these used 7.7 vCPU-minutes."]}}